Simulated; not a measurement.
{"material": "amorphous TiO₂", "defect": "interstitial Au", "method": "These results are calculated by density functional theory, in the hybrid HSE06 unless a key names another functional. The film is modelled by 6 periodic cells, with no surface, which were chosen from 8 for a low energy and a wide gap. First the learned potential PET-MAD-S 1.6 quenched them from the melt at about 50 K/ps, with springs to keep hot anions from pairing. r²SCAN then aged each by keeping whichever of over 100 local disturbances lowered it, and r²SCAN+rVV10 relaxed it to zero stress. Plain r²SCAN then relaxed its atoms once more. Each site is a random hollow of a cell. The film only relaxes about the defect, and isn't melted or annealed with it, so an impurity that was there during growth may be bonded otherwise. The search can move the defect by a bond or more, and to another place at each charge. Our plane-wave PAW DFT code relaxed each charge at fixed volume and spin, first in r²SCAN (500 eV) from distorted starts and from the neighbouring charges' structures, and then in HSE06 (450 eV) from the best of those, at Γ. Spin–orbit coupling and zero-point motion are left out. Charged cells have Kumagai and Oba's correction, and vertical levels that of Gake et al., both in our own code, with the film's dielectric constants from perturbation theory in r²SCAN, at Γ in one to three of its cells.", "known_error": "In our tests, mostly on vacancies, H and main-group guests in oxides and nitrides, a site's thermodynamic level in HSE06 moved by 0.05 eV in VASP at the same structures (root mean square), by 0.2 in a cell four times as large, and by 0.2 with 60% more starts, which moved a mean of six sites by 0.1. Most hardly moved, and a few by 1 eV or more. Those starts moved HSE06's vertical levels by 0.4 eV, and formation energies in both HSE06 and r²SCAN by 0.2, apart from two sites in Si₃N₄. Where we compared them, HSE06's gaps of such cells lay from about 1.5 eV under measured ones (SiO₂ and AlN) to about 1 over (Nb₂O₅), so whether a level near an edge is in a real film's gap isn't settled.", "check_against_measurements": "In HSE06, eleven vertical levels in amorphous oxides were 0.9 eV from measured absorption, photoemission and detrapping energies (root mean square), which misses our bar of 0.6, though an absorption also has the attraction that these leave out. The error in a change was 1.2 eV, against 2.1 for predicting none. HSE06's thermodynamic levels in two silicate glasses failed against redox potentials in melts: under 80% of pairs were in order, and changes were worse than predicting none. A melt compensates each charge and these cells don't, and the errors follow the defect's charge, by about 1 eV for each unit.", "definitions": "A level is the Fermi level at which two relaxed charges are equal in energy, whatever barrier lies between them. A vertical level keeps the atoms of its first charge, and has no attraction between electron and hole. Each method's edges are its own highest filled and lowest empty levels of the same cell with nothing added. They can be tail states, and they and the film's own traps can lie on the miscoordinated atoms that a fast quench leaves. U is the level at which a charge gains an electron less that at which it loses one. It is given only at sites where every carrier is on or beside the defect, and the spin on the Au changes in both steps with no bond between anions made or broken, so its mean needn't be the difference of the mean levels. A carrier counts as spread if under about half of it lies in a sphere of 15 atoms' volume. So small a cell can't hold a shallow, hydrogen-like state. A state with no unpaired electron is spin-restricted. Each method has its own state of each charge, which is the lowest that it found, except that one with a spread carrier has to be 0.7 eV lower to count, and one with a carrier trapped elsewhere 0.5 eV. Charges that weren't tried can be lower, as the film itself can trap further carriers. A bond is any contact within 0.45 Å of the covalent radii's sum that no third atom bridges at over 80°. Formation energies have the Fermi level at the method's own valence edge, and exchange atoms with fcc Au. They leave out what the glass itself gained, where undoing the defect shows a gain. If the Au held all the change, its formal valence would be the charge. An atom's spin or share is that in its Voronoi cell.", "charges_tried": ["+3", "+2", "+1", "0", "−1"], "site": "5 of 6", "place_angstrom": [8.65, 2.74, 0.45], "the_host_cells_atoms_by_number_of_bonds_in_r2scan": {"O": {"2": 16, "3": 49, "4": 7}, "Ti": {"5": 12, "6": 21, "7": 3}}, "structure_before_relaxing_made_from_the_r2scan_host": {"lattice_angstrom": [[10.598, 0.088, -0.123], [0.089, 10.547, -0.091], [-0.128, -0.089, 11.126]], "positions_angstrom": {"O1": [3.13, 9.48, 5.54], "O2": [3.75, 8.34, 9.42], "O3": [0.63, 1.91, 8.08], "O4": [7.34, 2.26, 3.4], "O5": [7.53, 2.37, 9.15], "O6": [6.27, 10.16, 5.37], "O7": [8.81, 9.53, 0.02], "O8": [8.12, 7.13, 4.63], "O9": [8.92, 0.26, 5.01], "O10": [9.63, 1.46, 10.42], "O11": [5.44, 4.07, 9.72], "O12": [1.95, 5.38, 2.14], "O13": [6.67, 7.08, 6.96], "O14": [5.39, 8.2, 3.67], "O15": [3.64, 4.04, 0.66], "O16": [0.79, 0.66, 3.8], "O17": [9.02, 5.43, 6.49], "O18": [6.1, 1.52, 6.97], "O19": [10.34, 7.64, 5.94], "O20": [7.91, 5.31, 10.35], "O21": [2.17, 3.1, 3.22], "O22": [5.11, 6.12, 11.08], "O23": [2.23, 6.89, 5.01], "O24": [5.13, 3.42, 3.04], "O25": [3.52, 4.98, 4.67], "O26": [7.21, 5.79, 2.03], "O27": [8.35, 9.03, 6.47], "O28": [0.64, 10.0, 6.58], "O29": [6.01, 10.56, 2.42], "O30": [3.5, 0.93, 7.66], "O31": [9.66, 4.08, 8.82], "O32": [0.9, 4.98, 6.38], "O33": [2.56, 6.31, 10.87], "O34": [4.18, 6.16, 2.51], "O35": [1.37, 2.35, 0.89], "O36": [4.38, 1.67, 1.07], "O37": [5.25, 1.43, 9.38], "O38": [9.12, 7.21, 8.45], "O39": [0.69, 5.95, 9.11], "O40": [3.6, 5.98, 8.48], "O41": [7.16, 1.04, 0.64], "O42": [3.0, 0.09, 2.86], "O43": [9.89, 7.13, 0.0], "O44": [0.43, 8.78, 4.14], "O45": [6.05, 5.76, 4.3], "O46": [0.76, 10.27, 1.14], "O47": [2.78, 3.23, 9.5], "O48": [1.81, 7.35, 7.38], "O49": [5.58, 9.85, 10.35], "O50": [8.08, 4.43, 4.51], "O51": [7.53, 10.13, 8.44], "O52": [6.28, 7.63, 9.26], "O53": [3.29, 3.84, 7.0], "O54": [4.33, 6.8, 6.23], "O55": [10.52, 4.6, 0.42], "O56": [8.95, 1.49, 7.19], "O57": [2.75, 0.55, 10.2], "O58": [6.61, 8.27, 1.22], "O59": [4.0, 8.55, 0.94], "O60": [9.91, 2.73, 2.27], "O61": [2.97, 8.24, 3.13], "O62": [1.12, 8.0, 1.58], "O63": [0.93, 8.61, 9.83], "O64": [8.27, 8.79, 3.0], "O65": [1.73, 1.91, 5.9], "O66": [6.5, 4.29, 7.0], "O67": [9.08, 0.44, 2.24], "O68": [4.9, 9.3, 7.54], "O69": [9.97, 2.68, 5.0], "O70": [6.81, 3.5, 1.24], "O71": [4.1, 1.34, 4.84], "O72": [-0.13, 4.94, 3.57], "Ti73": [7.53, 0.26, 6.55], "Ti74": [-0.62, 4.42, 5.19], "Ti75": [2.81, 5.58, 6.51], "Ti76": [0.62, 4.04, 2.14], "Ti77": [2.39, 1.54, 4.17], "Ti78": [2.83, 2.16, 11.14], "Ti79": [10.36, 1.41, 0.96], "Ti80": [6.63, 4.93, 0.08], "Ti81": [4.56, 0.14, 6.1], "Ti82": [7.0, 7.32, 3.13], "Ti83": [5.91, 1.85, 1.92], "Ti84": [4.88, 7.5, 7.9], "Ti85": [9.0, 1.65, 3.63], "Ti86": [9.2, 8.66, 4.8], "Ti87": [9.77, 5.48, 10.18], "Ti88": [9.52, 2.36, 8.8], "Ti89": [4.16, 10.36, 9.14], "Ti90": [2.43, 2.4, 7.66], "Ti91": [1.58, 8.54, 5.8], "Ti92": [3.72, 4.79, 10.17], "Ti93": [6.8, 0.66, 9.95], "Ti94": [6.84, 4.29, 3.14], "Ti95": [7.78, 9.87, 1.47], "Ti96": [1.46, 9.57, 2.8], "Ti97": [2.67, 6.98, 1.54], "Ti98": [10.57, 8.75, 0.02], "Ti99": [10.46, 6.39, 7.28], "Ti100": [7.19, 5.58, 5.88], "Ti101": [4.5, 9.42, 2.48], "Ti102": [0.01, 1.09, 6.36], "Ti103": [2.07, 7.3, 9.3], "Ti104": [7.72, 8.19, 8.07], "Ti105": [3.97, 6.92, 4.31], "Ti106": [6.11, 2.94, 8.19], "Ti107": [3.55, 4.41, 2.94], "Ti108": [5.35, 7.99, 10.91], "Au109": [8.65, 2.74, 0.45]}}, "gap_in_hse06_ev": 4.22, "gap_in_r2scan_ev": 2.98, "levels": [{"charges": "+3/+2", "above_valence_edge_in_hse06_ev": 2.28, "below_conduction_edge_in_hse06_ev": 1.94, "above_valence_edge_in_r2scan_ev": 1.55}, {"charges": "+2/+1", "above_valence_edge_in_hse06_ev": 1.75, "below_conduction_edge_in_hse06_ev": 2.47, "above_valence_edge_in_r2scan_ev": 1.03}, {"charges": "+1/0", "above_valence_edge_in_hse06_ev": 3.56, "below_conduction_edge_in_hse06_ev": 0.66, "above_valence_edge_in_r2scan_ev": 2.9, "notes_on_hse06": ["Here a carrier lies mainly on the film's atoms beyond the defect's first neighbours at charge 0, in a trap that the film has anyway or that the defect made."]}, {"charges": "0/−1", "above_valence_edge_in_hse06_ev": 3.68, "below_conduction_edge_in_hse06_ev": 0.54, "above_valence_edge_in_r2scan_ev": 2.98, "notes_on_hse06": ["Here a carrier lies mainly on the film's atoms beyond the defect's first neighbours at charge 0 and −1, in a trap that the film has anyway or that the defect made."]}, {"charges": "+3/+1", "above_valence_edge_in_hse06_ev": 2.01, "below_conduction_edge_in_hse06_ev": 2.2, "above_valence_edge_in_r2scan_ev": 1.29}], "vertical_levels": [{"from_charge": "+3", "to_charge": "+2", "above_valence_edge_in_hse06_ev": 3.73, "below_conduction_edge_in_hse06_ev": 0.48}, {"from_charge": "+2", "to_charge": "+3", "above_valence_edge_in_hse06_ev": 0.71, "below_conduction_edge_in_hse06_ev": 3.51}, {"from_charge": "+2", "to_charge": "+1", "above_valence_edge_in_hse06_ev": 3.31, "below_conduction_edge_in_hse06_ev": 0.9}, {"from_charge": "+1", "to_charge": "+2", "above_valence_edge_in_hse06_ev": 0.4, "below_conduction_edge_in_hse06_ev": 3.82}], "u_by_charge_in_hse06_ev": {"+2": -0.53}, "states_in_hse06": [{"charge": "+3", "unpaired_electrons": 0, "carriers": "on or beside the defect", "lowest_of_the_charges_tried_at_fermi_levels": "below 2.01 eV", "formation_energy_in_r2scan_ev": -2.08, "correction_included_in_hse06_ev": 1.43, "bonds_of_the_added_Au": "O at 1.96, O at 1.97, O at 2.01, O at 2.02 Å", "unpaired_electrons_tried_in_either_method": [0, 2], "starts": {"HSE06": 1, "r²SCAN": 17}, "largest_force_ev_per_angstrom": 0.022, "relaxed_positions_of_atoms_that_moved_over_0.15_angstrom": {"O11": [5.28, 4.18, 9.28], "O12": [2.15, 5.17, 1.9], "O15": [4.09, 4.01, 0.23], "O16": [0.8, 0.69, 3.58], "O20": [7.78, 5.04, 10.58], "O26": [7.33, 5.88, 2.26], "O38": [9.07, 7.02, 8.53], "O43": [9.8, 7.02, 0.05], "O47": [2.49, 3.15, 9.5], "O58": [6.54, 8.39, 1.28], "O60": [9.8, 2.81, 2.09], "O62": [1.19, 7.86, 1.54], "O66": [6.65, 4.23, 6.92], "O72": [0.05, 4.87, 3.55], "Ti76": [0.81, 4.01, 2.14], "Ti79": [10.49, 1.32, 0.95], "Ti80": [6.11, 4.72, -0.19], "Ti87": [9.72, 5.64, 9.95], "Ti92": [3.43, 4.67, 9.79], "Ti94": [6.83, 4.42, 3.26], "Ti107": [3.61, 4.39, 3.12], "Au109": [8.71, 3.94, 0.81]}}, {"charge": "+2", "unpaired_electrons": 1, "carriers": "on or beside the defect", "formation_energy_in_r2scan_ev": -0.53, "correction_included_in_hse06_ev": 0.88, "bonds_of_the_added_Au": "O at 2.06, O at 2.07, O at 2.20, O at 2.26 Å", "atoms_with_most_spin": [{"atom": "Au109", "spin": 0.48}, {"atom": "O20", "spin": 0.21, "from_the_added_atom_angstrom": 2.3, "bonds": "Ti at 1.76, Ti at 2.02, Au at 2.26 Å"}, {"atom": "O60", "spin": 0.13, "from_the_added_atom_angstrom": 2.2, "bonds": "Ti at 1.95, Ti at 2.02, Ti at 2.02, Au at 2.20 Å"}, {"atom": "O55", "spin": 0.11, "from_the_added_atom_angstrom": 2.1, "bonds": "Ti at 1.90, Ti at 1.94, Au at 2.06 Å"}], "unpaired_electrons_tried_in_either_method": [1], "starts": {"HSE06": 1, "r²SCAN": 11}, "largest_force_ev_per_angstrom": 0.037, "relaxed_positions_of_atoms_that_moved_over_0.15_angstrom": {"O11": [5.32, 4.08, 9.52], "O15": [3.72, 4.03, 0.51], "O26": [7.28, 5.84, 2.19], "Ti76": [0.78, 4.03, 2.17], "Ti80": [6.37, 4.89, -0.17], "Ti87": [9.8, 5.61, 10.04], "Ti92": [3.53, 4.75, 10.04], "Au109": [8.73, 3.92, 0.81]}}, {"charge": "+1", "unpaired_electrons": 0, "carriers": "on or beside the defect", "lowest_of_the_charges_tried_at_fermi_levels": "above 2.01 eV and below 3.56 eV", "formation_energy_in_r2scan_ev": 0.5, "correction_included_in_hse06_ev": 0.39, "bonds_of_the_added_Au": "O at 2.01, O at 2.06, O at 2.42 Å", "unpaired_electrons_tried_in_either_method": [0, 2], "starts": {"HSE06": 1, "r²SCAN": 12}, "largest_force_ev_per_angstrom": 0.04, "relaxed_positions_of_atoms_that_moved_over_0.15_angstrom": {"O4": [7.43, 2.36, 3.29], "O11": [5.4, 4.09, 9.57], "O20": [7.81, 5.54, 10.04], "O31": [9.65, 3.97, 8.96], "O58": [6.49, 8.38, 1.27], "O60": [10.15, 2.6, 2.39], "O70": [6.7, 3.6, 1.13], "Ti76": [0.75, 4.01, 2.21], "Ti79": [10.48, 1.32, 1.0], "Ti80": [6.57, 4.99, -0.23], "Au109": [8.69, 3.8, 0.89]}}, {"charge": "0", "unpaired_electrons": 1, "carriers": "some trapped elsewhere in the film", "lowest_of_the_charges_tried_at_fermi_levels": "above 3.56 eV and below 3.68 eV", "formation_energy_in_r2scan_ev": 3.4, "bonds_of_the_added_Au": "O at 2.02, O at 2.06, O at 2.42 Å", "atoms_with_most_spin": [{"atom": "Ti94", "spin": 0.81, "from_the_added_atom_angstrom": 3.0, "bonds": "O at 1.93, O at 1.99, O at 2.02, O at 2.11, O at 2.13, O at 2.19 Å"}], "unpaired_electrons_tried_in_either_method": [1], "starts": {"HSE06": 3, "r²SCAN": 12}, "largest_force_ev_per_angstrom": 0.014, "relaxed_positions_of_atoms_that_moved_over_0.15_angstrom": {"O6": [6.21, 10.19, 5.53], "O7": [8.85, 9.4, 0.13], "O10": [9.77, 1.34, 10.48], "O18": [6.43, 1.77, 6.92], "O20": [7.84, 5.58, 10.14], "O26": [7.13, 5.92, 1.99], "O31": [9.68, 3.97, 8.96], "O56": [9.07, 1.37, 7.3], "O58": [6.41, 8.47, 1.27], "O60": [10.18, 2.58, 2.42], "O66": [6.48, 4.43, 7.06], "O70": [6.7, 3.56, 1.11], "Ti76": [0.73, 4.04, 2.29], "Ti79": [10.53, 1.31, 1.02], "Ti80": [6.63, 5.12, -0.03], "Ti81": [4.37, -0.03, 6.05], "Ti88": [9.6, 2.25, 8.88], "Au109": [8.7, 3.75, 0.9]}}, {"charge": "−1", "unpaired_electrons": 2, "carriers": "some trapped elsewhere in the film", "lowest_of_the_charges_tried_at_fermi_levels": "above 3.68 eV", "formation_energy_in_r2scan_ev": 6.38, "correction_included_in_hse06_ev": -0.29, "bonds_of_the_added_Au": "O at 2.01, O at 2.05, O at 2.43 Å", "atoms_with_most_spin": [{"atom": "Ti94", "spin": 0.81, "from_the_added_atom_angstrom": 3.0, "bonds": "O at 1.92, O at 1.99, O at 2.01, O at 2.10, O at 2.14, O at 2.19 Å"}, {"atom": "Ti75", "spin": 0.81, "from_the_added_atom_angstrom": 7.5, "bonds": "O at 1.96, O at 2.04, O at 2.04, O at 2.13, O at 2.16, O at 2.24, O at 2.24 Å"}], "other_minima": [{"uncorrected_energy_over_this_in_hse06_ev": 0.09, "unpaired_electrons": 2, "carriers": "some away from the defect"}, {"uncorrected_energy_over_this_in_hse06_ev": 0.63, "unpaired_electrons": 0}], "unpaired_electrons_tried_in_either_method": [0, 2], "starts": {"HSE06": 4, "r²SCAN": 15}, "largest_force_ev_per_angstrom": 0.036, "relaxed_positions_of_atoms_that_moved_over_0.15_angstrom": {"O4": [7.45, 2.3, 3.28], "O6": [6.2, 10.18, 5.54], "O7": [8.85, 9.39, 0.12], "O10": [9.75, 1.35, 10.46], "O18": [6.45, 1.78, 6.9], "O20": [7.83, 5.6, 10.15], "O26": [7.12, 5.91, 1.97], "O37": [5.26, 1.49, 9.23], "O43": [9.95, 7.02, 0.1], "O56": [9.06, 1.37, 7.3], "O57": [2.73, 0.61, 10.06], "O58": [6.41, 8.46, 1.25], "O60": [10.18, 2.58, 2.4], "O66": [6.45, 4.44, 7.06], "O70": [6.7, 3.55, 1.09], "Ti76": [0.72, 4.05, 2.29], "Ti79": [10.53, 1.31, 1.0], "Ti80": [6.62, 5.13, -0.02], "Ti81": [4.35, -0.04, 6.05], "Ti108": [5.25, 8.11, 10.85], "Au109": [8.69, 3.74, 0.88]}}]}